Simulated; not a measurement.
{"formula": "Ti4O7", "space_group": "P1", "property": "electric field gradients and quadrupole couplings", "method": {"name": "r²SCAN+U (U = 1.4 eV on Ti)", "program": "dft", "known_error": "In our tests on 74 crystals, none a known magnet or with a U, 83 quadrupole couplings lay typically 10% from the measured ones, but small ones can be far off, and in four salts with nearly degenerate d orbitals Fe's Mössbauer splittings were mostly 1.6 to 3 times too large."}, "notes": ["The gradients are for atoms at rest. Vzz is the tensor's principal value of largest size. A coupling is the size of eQVzz/h, for the isotope's tabulated quadrupole moment Q (Stone, IAEA, INDC(NDS)-0833, 2021). A site's number counts its element's sites in the structure's order.", "The gradients are those of the magnetic state, whose order, uneven filling of the orbitals or slight distortion can give a site a gradient or an asymmetry that the structure's symmetry forbids. Where it makes a site's atoms differ, the largest is given. An NQR line leaves out the hyperfine field of that order, which would split it.", "The remaining notes are on the crystal's structure and ground state.", "r²SCAN+U can choose the wrong magnetic order, or give one to a crystal that really has none.", "A U can give moments to a compound with one d electron that really has none, as it does the metal SrVO₃, and VO₂, whose ions really pair.", "With a U, an order of the d orbitals can distort a crystal far more than it really does."], "caution": "Some of these results are doubtful; see the notes after them.", "structure": {"cell": {"a": 5.651, "b": 6.948, "c": 7.138, "alpha": 63.92, "beta": 71.25, "gamma": 75.47}, "sites": [["Ti", "1a", 0, 0, 0], ["Ti", "1a", 0.0019, 0.9982, 0.5052], ["Ti", "1a", 0.4323, 0.7323, 0.3201], ["Ti", "1a", 0.4498, 0.7482, 0.8139], ["Ti", "1a", 0.5157, 0.2787, 0.6556], ["Ti", "1a", 0.5365, 0.2651, 0.1543], ["Ti", "1a", 0.8978, 0.4734, 0.6713], ["Ti", "1a", 0.9143, 0.467, 0.1715], ["O", "1a", 0.0903, 0.701, 0.4903], ["O", "1a", 0.1259, 0.8873, 0.7602], ["O", "1a", 0.176, 0.2583, 0.7915], ["O", "1a", 0.2561, 0.4642, 0.0498], ["O", "1a", 0.3323, 0.8284, 0.0657], ["O", "1a", 0.3738, 0.0242, 0.3201], ["O", "1a", 0.5115, 0.4273, 0.3369], ["O", "1a", 0.5412, 0.5962, 0.6147], ["O", "1a", 0.6303, 0.9782, 0.6531], ["O", "1a", 0.6876, 0.2038, 0.8976], ["O", "1a", 0.7431, 0.5399, 0.9384], ["O", "1a", 0.802, 0.7434, 0.1792], ["O", "1a", 0.8828, 0.1532, 0.2176], ["O", "1a", 0.9146, 0.3208, 0.4752]], "relaxed_in": "r²SCAN+U (U = 1.4 eV on Ti)", "starting_structure": "a measured one from the Crystallography Open Database"}, "values": {"sites": {"Ti1": {"Vzz_1e21_V_per_m2": 5.97, "asymmetry": 0.44, "Vzz_axis": "at 22° to its shortest bond (to O)", "isotope": "49Ti", "quadrupole_coupling_size_MHz": 35.6, "highest_NQR_line_MHz": 7.48}, "Ti2": {"Vzz_1e21_V_per_m2": 4.78, "asymmetry": 0.04, "Vzz_axis": "towards a neighbouring O", "isotope": "49Ti", "quadrupole_coupling_size_MHz": 28.6, "highest_NQR_line_MHz": 6.12}, "Ti3": {"Vzz_1e21_V_per_m2": 0.9, "asymmetry": 0.13, "Vzz_axis": "at 74° to its shortest bond (to O)", "isotope": "49Ti", "quadrupole_coupling_size_MHz": 5.37, "highest_NQR_line_MHz": 1.15}, "Ti4": {"Vzz_1e21_V_per_m2": 2.03, "asymmetry": 0.39, "Vzz_axis": "at 38° to its shortest bond (to O)", "isotope": "49Ti", "quadrupole_coupling_size_MHz": 12.1, "highest_NQR_line_MHz": 2.55}, "Ti5": {"Vzz_1e21_V_per_m2": 4.54, "asymmetry": 0.16, "Vzz_axis": "at 21° to its shortest bond (to O)", "isotope": "49Ti", "quadrupole_coupling_size_MHz": 27.1, "highest_NQR_line_MHz": 5.79}, "Ti6": {"Vzz_1e21_V_per_m2": -2.17, "asymmetry": 0.83, "Vzz_axis": "at 36° to its shortest bond (to O)", "isotope": "49Ti", "quadrupole_coupling_size_MHz": 13.0, "highest_NQR_line_MHz": 2.57}, "Ti7": {"Vzz_1e21_V_per_m2": 4.76, "asymmetry": 0.32, "Vzz_axis": "at 23° to its shortest bond (to O)", "isotope": "49Ti", "quadrupole_coupling_size_MHz": 28.4, "highest_NQR_line_MHz": 6.02}, "Ti8": {"Vzz_1e21_V_per_m2": 1.91, "asymmetry": 0.85, "Vzz_axis": "at 50° to its shortest bond (to O)", "isotope": "49Ti", "quadrupole_coupling_size_MHz": 11.4, "highest_NQR_line_MHz": 2.25}, "O1": {"Vzz_1e21_V_per_m2": -2.18, "asymmetry": 0.3, "isotope": "17O", "quadrupole_coupling_size_MHz": 1.35, "highest_NQR_line_MHz": 0.399}, "O2": {"Vzz_1e21_V_per_m2": -2.43, "asymmetry": 0.26, "isotope": "17O", "quadrupole_coupling_size_MHz": 1.5, "highest_NQR_line_MHz": 0.445}, "O3": {"Vzz_1e21_V_per_m2": -2.44, "asymmetry": 0.15, "isotope": "17O", "quadrupole_coupling_size_MHz": 1.51, "highest_NQR_line_MHz": 0.452}, "O4": {"Vzz_1e21_V_per_m2": -2.52, "asymmetry": 0.57, "isotope": "17O", "quadrupole_coupling_size_MHz": 1.56, "highest_NQR_line_MHz": 0.443}, "O5": {"Vzz_1e21_V_per_m2": -2.58, "asymmetry": 0.47, "isotope": "17O", "quadrupole_coupling_size_MHz": 1.6, "highest_NQR_line_MHz": 0.461}, "O6": {"Vzz_1e21_V_per_m2": -2.27, "asymmetry": 0.11, "isotope": "17O", "quadrupole_coupling_size_MHz": 1.41, "highest_NQR_line_MHz": 0.421}, "O7": {"Vzz_1e21_V_per_m2": -2.66, "asymmetry": 0.81, "isotope": "17O", "quadrupole_coupling_size_MHz": 1.65, "highest_NQR_line_MHz": 0.449}, "O8": {"Vzz_1e21_V_per_m2": -2.89, "asymmetry": 0.36, "isotope": "17O", "quadrupole_coupling_size_MHz": 1.79, "highest_NQR_line_MHz": 0.524}, "O9": {"Vzz_1e21_V_per_m2": -2.33, "asymmetry": 0.44, "isotope": "17O", "quadrupole_coupling_size_MHz": 1.44, "highest_NQR_line_MHz": 0.418}, "O10": {"Vzz_1e21_V_per_m2": 1.85, "asymmetry": 0.97, "isotope": "17O", "quadrupole_coupling_size_MHz": 1.14, "highest_NQR_line_MHz": 0.303}, "O11": {"Vzz_1e21_V_per_m2": 2.77, "asymmetry": 0.63, "isotope": "17O", "quadrupole_coupling_size_MHz": 1.71, "highest_NQR_line_MHz": 0.482}, "O12": {"Vzz_1e21_V_per_m2": -2.67, "asymmetry": 0.58, "isotope": "17O", "quadrupole_coupling_size_MHz": 1.66, "highest_NQR_line_MHz": 0.47}, "O13": {"Vzz_1e21_V_per_m2": -3.18, "asymmetry": 0.33, "isotope": "17O", "quadrupole_coupling_size_MHz": 1.97, "highest_NQR_line_MHz": 0.578}, "O14": {"Vzz_1e21_V_per_m2": 2.23, "asymmetry": 0.96, "isotope": "17O", "quadrupole_coupling_size_MHz": 1.38, "highest_NQR_line_MHz": 0.367}}}, "ground_state": {"method": "r²SCAN+U", "program": "dft", "energy_above_hull_meV_per_atom": 0, "magnetic_order": "antiferromagnetic"}, "notes_on_the_results": {"notes": ["Where the asymmetry is near 1, Vzz's sign and axis say little.", "The remaining notes are on the crystal's structure and ground state.", "The crystal's relaxation began in space group P-1 with 22 atoms in the primitive cell, and didn't keep that symmetry.", "Learned potentials relaxed some other structures of this formula and put them higher, and DFT didn't calculate them, so one may still be lower.", "The electrons with a U may settle in several states, and this is the lowest that a search found in this cell."]}, "run_times": {"this_property": ["r²SCAN+U single point with electric field gradients (44 atoms, 96 k-points, spin-polarised): 8.7 min on 16 vCPUs (Intel Xeon)."]}}